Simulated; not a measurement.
{"formula": "ZnIrCl6", "space_group": "C2", "property": "electric field gradients and quadrupole couplings", "method": {"name": "r²SCAN+rVV10", "program": "dft", "known_error": "These runs use the DFT code's usual PAW data, as the ground state did."}, "notes": ["The gradients are for atoms at rest. Vzz is the tensor's principal value of largest size. A coupling is the size of eQVzz/h, for the isotope's tabulated quadrupole moment Q (Stone, IAEA, INDC(NDS)-0833, 2021). A site's number counts its element's sites in the structure's order.", "Spin–orbit coupling is left out, which can move the gradients at and beside Ir. In our tests it moved some heavy elements' by next to nothing, and Bi's in Bi₂Se₃ by over half.", "The gradients are those of the magnetic state, whose order, uneven filling of the orbitals or slight distortion can give a site a gradient or an asymmetry that the structure's symmetry forbids. Where it makes a site's atoms differ, the largest is given. An NQR line leaves out the hyperfine field of that order, which would split it.", "The gradient at Ir depends on how its open d shell is filled, which spin–orbit coupling, left out here, can change. In our tests on four salts of Fe with nearly degenerate d orbitals, the splittings were mostly 1.6 to 3 times too large.", "The remaining notes are on the crystal's structure and ground state.", "Without a U, r²SCAN+rVV10 can turn an insulating oxide or halide with moments into a metal.", "The magnetic orders were compared without spin–orbit coupling, which is strong on Ir, and can change which is lowest.", "r²SCAN+rVV10 can give a metal moments that are too large, or that the real one lacks, and can choose the wrong order."], "caution": "Some of these results are doubtful; see the notes after them.", "values": {"sites": {"Zn": {"Vzz_1e21_V_per_m2": 0.84, "asymmetry": 0.44, "isotope": "67Zn", "quadrupole_coupling_size_MHz": 2.47, "highest_NQR_line_MHz": 0.715}, "Ir": {"Vzz_1e21_V_per_m2": 4.18, "asymmetry": 0.01, "Vzz_axis": "at 55° to its shortest bond (to Cl)", "isotope": "191Ir", "quadrupole_coupling_size_MHz": 82.4, "highest_NQR_line_MHz": 41.2}, "Cl1": {"Vzz_1e21_V_per_m2": 18.1, "asymmetry": 0.66, "isotope": "35Cl", "quadrupole_coupling_size_MHz": 35.7, "highest_NQR_line_MHz": 19.1}, "Cl2": {"Vzz_1e21_V_per_m2": 17.7, "asymmetry": 0.63, "isotope": "35Cl", "quadrupole_coupling_size_MHz": 35.0, "highest_NQR_line_MHz": 18.6}, "Cl3": {"Vzz_1e21_V_per_m2": 18.2, "asymmetry": 0.65, "isotope": "35Cl", "quadrupole_coupling_size_MHz": 35.9, "highest_NQR_line_MHz": 19.2}}}, "structure": {"cell": {"a": 6.066, "b": 10.506, "c": 5.975, "beta": 109.77}, "sites": [["Zn", "2a", 0, 0, 0], ["Ir", "2a", 0, 0.3322, 0], ["Cl", "4c", 0.2278, 0.1732, 0.2391], ["Cl", "4c", 0.2365, 0.3363, 0.766], ["Cl", "4c", 0.2414, 0.4871, 0.2375]], "relaxed_in": "r²SCAN+rVV10", "starting_structure": "a calculated one from the Open Quantum Materials Database"}, "ground_state": {"method": "r²SCAN+rVV10", "program": "dft", "energy_above_hull_meV_per_atom": 0, "magnetic_order": "ferromagnetic"}, "notes_on_the_results": {"notes": ["By Löwdin's projections in the DFT code, Ir's d orbitals hold 7.44 electrons, and dxy + dx²−y² − (dxz + dyz)/2 − dz² is +0.05, with z along the axis of Vzz. These counts move charge from anions to cations, so they compare only between sites with like neighbours, and to about 0.03 electron. A positive imbalance makes Vzz more positive, but uneven p orbitals, which aren't counted, often outweigh it.", "The gradient at Ir is less sure than the known error says.", "At Zn, Cl1, Cl2 and Cl3, a coarser mesh of k-points may change the gradient by up to a quarter, or by 0.04 × 10²¹ V/m² where it is small.", "The remaining notes are on the crystal's structure and ground state.", "We don't give the band gap with spin–orbit coupling, which is in doubt."]}, "run_times": {"this_property": ["r²SCAN+rVV10 single point with electric field gradients (8 atoms, 2,304 k-points, spin-polarised): 99 s on 16 vCPUs (Intel Xeon).", "r²SCAN+rVV10 single point with electric field gradients on a coarser k-mesh as a check (8 atoms, 972 k-points, spin-polarised): 56 s on 16 vCPUs (Intel Xeon).", "r²SCAN+rVV10 single point (8 atoms, 640 k-points, spin-polarised): 1.9 min on 16 vCPUs (Intel Xeon).", "Together these used 72 vCPU-minutes."]}}